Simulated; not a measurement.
{"material": "amorphous SiO₂/largely crystalline HfO₂ with an oxide layer of 75% Ho and 25% Ge", "family": "dipole layers between amorphous silica and largely crystalline hafnia", "design": {"dopant": "Ho", "codopant": "Ge", "share": 25}, "added_cations_1e14_per_cm2": {"Ge": 1.81, "Ho": 5.44}, "method": "Learned potentials made this structure. NEP89 quenched the two films, and PET-MAD relaxed them, and then, with every mass set to 25 u, melted the middle of the stack at 5000 K, held it at 3200 K for 4.5 ps, cooled it to 1400 K in 9 ps and then to 100 K, and relaxed it. r²SCAN in our DFT code at 500 eV (PAW, Γ point, dipole correction) then relaxed it for up to 12 steps, towards 0.12 eV/Å. Atoms tagged 0 stayed where the potentials put them, and those tagged 2 moved as one body. The undoped stacks' and crystalline oxides' values were calculated beforehand in our DFT code, with the same PAW files. A threshold shift is the vacuum step of a blank, which is the same stack with a layer of HfO₂, less this stack's. The learned potential is poor for open 4f shells, so it melted Y in place of Ho, and only the DFT relaxation tells the two apart. There Ho is trivalent, with its 4f electrons held in the core, so their levels are left out of the gap.", "check_against_measurements": "This method missed its check: for six elements, differences between mean shifts were 0.32 V off, where 0.25 was allowed and predicting no change gives 0.44. That supports a large change's direction, and not its size. The other quantities are unchecked. No measured shift was compared for Ge. No measured shift was compared for Ho.", "limits": "There is no silicon channel, gate metal or fixed charge, and the layer was put at the interface by hand. The potentials have no explicit long-range electrostatics. PET-MAD's energies favour large dipoles more than r²SCAN's do, so it probably exaggerates differences between layers. The slab's free faces can set its gap. The melt's height is fixed by an assumed volume for each oxide, which the added thickness mostly repeats.", "note": "This is one small glass. Its step scatters from glass to glass by 0.6 to 1.2 V, depending on the layer, so only the mean of many is a prediction. A state's shares are as our DFT code divides it among the atoms, and another division would give other shares.", "caution": "Some of these results are doubtful; see the notes after them.", "zero_of_the_shifts": "The blank only adds HfO₂ to HfO₂, which should shift nothing, yet its vacuum step lies 0.26 ± 0.05 V from that of the stack with no layer, for an unknown cause. So the zero of these shifts is unsure by about that much, and those from the blank were mostly more negative than the measured ones.", "threshold_shift_of_all_cells_V": {"mean": -0.332, "standard_error": 0.077, "cells": 127, "mean_from_the_stack_with_no_layer": -0.067}, "r2SCAN": {"vacuum_step_hafnia_less_silica_eV": -1.382, "slab_gap_eV": 3.875, "highest_filled_state_shares": {"O": 0.95, "Si": 0.02, "Hf": 0.03, "Ho": 0.01, "Ge": 0.0}, "lowest_empty_state_shares": {"O": 0.48, "Si": 0.0, "Hf": 0.51, "Ho": 0.0, "Ge": 0.01}, "threshold_shift_V": -0.447, "largest_force_left_eV_per_angstrom": 0.109, "dopants": {"Ge": {"effective_coordination_number": 3.91, "oxygen_bond_angstrom": 1.756, "share_of_its_oxygens_on_Si": 0.0, "share_of_its_oxygens_on_Hf": 1.0}, "Ho": {"effective_coordination_number": 5.37, "oxygen_bond_angstrom": 2.237, "share_of_its_oxygens_on_Si": 0.59, "share_of_its_oxygens_on_Hf": 0.59}}, "Si_O_Si_bridges": 41, "oxygens_on_one_Si": 14, "O_O_bonds": 0}, "structure_from_the_learned_potentials": {"cell_angstrom": [10.5, 10.5, 29.0], "elements": "O O Si O O Si O O O O Si Si O Si O O Si Si Si O Si O O O Si Si O O O O Si Si O O O O Si O O O O O Si O Si Si O Si O O O O Si O O O O O O O O Si O Si Si Si O O Si O O O O O Hf O O O O O O Hf Hf Hf Hf O Hf Hf O O O O O O O Hf O Hf O O O O O O Hf O Hf Hf O O Hf O Hf O O O O O Hf Hf Hf O O Hf O O O Hf O O O Hf Hf O O Hf O O O O Hf Hf O O O O Ho Ho Ho Ho Ge O O O O Ho Ge O O O O O Ho O O", "tags": "100111001101111001110010100101000110100000010100001100010110011111110101211221212111122111112222212112211222112221221111111122221112212212112222111111111111111111111", "positions_angstrom": [[2.851, 7.591, 12.587], [4.109, 6.675, 7.298], [1.584, 4.051, 7.822], [7.42, 10.098, 12.493], [6.863, 5.094, 11.343], [1.911, 2.813, 10.396], [2.352, 7.379, 5.545], [8.678, 5.124, 7.439], [8.521, 3.049, 12.064], [8.756, 3.264, 9.491], [1.629, 8.667, 6.266], [8.274, 9.812, 13.913], [2.107, 6.27, 15.015], [1.872, 8.548, 9.509], [5.358, 2.488, 12.486], [1.655, 8.47, 7.892], [7.398, 9.168, 8.355], [3.181, 7.105, 14.129], [7.789, 0.133, 11.022], [7.428, 4.211, 13.932], [3.836, 0.393, 6.123], [2.869, 3.189, 7.354], [2.261, 7.047, 10.054], [0.127, 3.354, 7.657], [2.839, 6.407, 11.406], [7.943, 5.652, 6.075], [7.91, 9.407, 5.255], [0.776, 9.22, 10.438], [6.96, 10.434, 7.434], [3.223, 9.464, 9.594], [5.672, 6.67, 7.718], [6.789, 10.482, 5.814], [5.194, 10.15, 5.573], [2.112, 1.438, 9.524], [4.05, 9.58, 20.064], [5.534, 3.272, 6.48], [3.704, 10.165, 14.871], [0.074, 8.82, 5.778], [6.182, 8.06, 8.414], [6.534, 6.389, 6.387], [7.602, 4.289, 5.202], [2.514, 9.981, 5.871], [3.943, 3.288, 6.124], [4.511, 0.951, 10.358], [9.007, 8.393, 5.98], [5.463, 2.089, 10.929], [3.984, 0.674, 7.729], [2.973, 6.073, 6.292], [8.116, 2.613, 7.105], [3.692, 1.853, 5.37], [0.351, 2.811, 10.974], [1.889, 4.122, 9.426], [9.042, 3.619, 7.953], [3.614, 4.779, 5.47], [7.008, 1.477, 5.169], [4.351, 5.756, 11.016], [8.846, 6.849, 5.428], [2.086, 5.231, 12.208], [9.344, 5.409, 12.565], [8.65, 8.45, 7.579], [5.913, 5.393, 8.686], [3.444, 0.511, 9.25], [9.297, 0.824, 10.929], [9.282, 2.461, 10.779], [8.0, 4.594, 12.435], [5.614, 4.998, 10.268], [7.524, 8.731, 14.894], [5.257, 3.435, 10.067], [7.038, 2.917, 5.939], [7.71, 9.518, 9.881], [1.665, 5.462, 7.044], [6.924, 1.436, 10.637], [0.451, 6.012, 23.824], [2.126, 3.413, 14.626], [10.35, 9.506, 17.752], [8.091, 7.753, 21.816], [5.37, 0.758, 22.011], [8.693, 4.652, 18.022], [8.135, 2.501, 23.77], [6.575, 6.712, 19.46], [0.445, 2.512, 23.829], [2.08, 10.122, 19.965], [6.835, 10.256, 16.489], [1.639, 4.691, 16.202], [3.495, 4.148, 19.554], [0.444, 9.514, 23.831], [6.843, 4.252, 23.397], [5.208, 0.796, 19.417], [7.978, 0.64, 14.863], [4.507, 6.165, 14.003], [3.048, 0.466, 16.091], [9.222, 6.063, 20.146], [8.091, 4.25, 21.812], [8.135, 9.498, 23.776], [5.37, 4.258, 22.007], [1.593, 7.763, 23.402], [0.12, 0.76, 22.013], [8.502, 0.785, 19.692], [2.841, 7.769, 21.815], [4.815, 3.456, 15.127], [6.876, 2.03, 19.648], [8.091, 0.749, 21.817], [5.37, 7.761, 22.009], [9.189, 2.64, 20.15], [5.274, 4.43, 16.815], [0.118, 7.762, 22.015], [4.255, 2.508, 22.296], [6.841, 7.753, 23.4], [1.494, 8.799, 18.696], [6.914, 5.68, 16.183], [1.591, 0.762, 23.405], [8.14, 5.997, 23.77], [9.506, 2.507, 22.299], [4.323, 2.455, 20.247], [5.694, 2.506, 23.824], [2.886, 9.514, 23.775], [1.61, 3.366, 19.575], [0.378, 10.322, 16.125], [7.571, 3.976, 19.684], [7.884, 8.059, 19.747], [1.421, 1.321, 15.2], [2.586, 0.086, 13.724], [5.582, 0.852, 17.55], [8.31, 4.386, 15.845], [2.842, 4.26, 21.811], [2.892, 6.013, 23.766], [2.889, 2.516, 23.773], [9.508, 6.006, 22.298], [0.319, 0.735, 18.986], [6.034, 8.62, 17.208], [3.927, 5.972, 20.147], [9.504, 9.509, 22.302], [6.84, 0.753, 23.402], [9.463, 9.488, 20.193], [5.698, 6.006, 23.821], [4.258, 6.009, 22.293], [6.799, 9.818, 19.792], [0.12, 4.257, 22.013], [3.272, 4.102, 17.514], [4.559, 6.316, 16.968], [1.596, 4.26, 23.4], [4.254, 9.51, 22.3], [5.693, 9.506, 23.828], [2.841, 0.767, 21.818], [7.134, 2.964, 16.367], [0.824, 5.713, 17.787], [0.45, 3.943, 13.116], [6.362, 2.125, 14.374], [4.713, 7.498, 18.76], [0.771, 10.353, 12.288], [9.801, 6.0, 18.485], [2.834, 0.977, 18.778], [2.766, 2.79, 11.717], [10.265, 4.493, 15.332], [9.752, 9.483, 13.446], [5.851, 7.361, 15.406], [1.424, 2.08, 18.471], [5.3, 0.061, 14.839], [0.358, 1.687, 13.558], [5.733, 4.171, 18.78], [1.024, 2.589, 16.867], [8.478, 10.466, 17.77], [3.816, 4.015, 13.246], [3.718, 8.476, 14.923], [9.22, 7.67, 18.065]]}, "structure_after_r2SCAN": {"cell_angstrom": [10.5, 10.5, 29.0], "elements": "O O Si O O Si O O O O Si Si O Si O O Si Si Si O Si O O O Si Si O O O O Si Si O O O O Si O O O O O Si O Si Si O Si O O O O Si O O O O O O O O Si O Si Si Si O O Si O O O O O Hf O O O O O O Hf Hf Hf Hf O Hf Hf O O O O O O O Hf O Hf O O O O O O Hf O Hf Hf O O Hf O Hf O O O O O Hf Hf Hf O O Hf O O O Hf O O O Hf Hf O O Hf O O O O Hf Hf O O O O Ho Ho Ho Ho Ge O O O O Ho Ge O O O O O Ho O O", "tags": "100111001101111001110010100101000110100000010100001100010110011111110101211221212111122111112222212112211222112221221111111122221112212212112222111111111111111111111", "positions_angstrom": [[3.012, 7.696, 12.462], [4.109, 6.675, 7.298], [1.584, 4.051, 7.822], [7.541, 10.164, 12.445], [6.926, 5.102, 11.263], [1.957, 2.85, 10.387], [2.352, 7.379, 5.545], [8.678, 5.124, 7.439], [8.533, 3.035, 12.05], [8.773, 3.303, 9.499], [1.629, 8.667, 6.266], [8.434, 9.955, 13.84], [2.226, 6.517, 14.914], [1.902, 8.56, 9.497], [5.438, 2.56, 12.42], [1.655, 8.47, 7.892], [7.398, 9.168, 8.355], [3.34, 7.267, 14.017], [7.869, 0.166, 10.963], [7.57, 4.406, 13.822], [3.836, 0.393, 6.123], [2.869, 3.189, 7.354], [2.326, 7.054, 9.987], [0.127, 3.354, 7.657], [2.926, 6.471, 11.347], [7.943, 5.652, 6.075], [7.91, 9.407, 5.255], [0.83, 9.222, 10.454], [6.96, 10.434, 7.434], [3.254, 9.47, 9.584], [5.672, 6.67, 7.718], [6.789, 10.482, 5.814], [5.194, 10.15, 5.573], [2.146, 1.447, 9.557], [4.186, 9.845, 19.872], [5.534, 3.272, 6.48], [3.872, 10.345, 14.69], [0.074, 8.82, 5.778], [6.182, 8.06, 8.414], [6.534, 6.389, 6.387], [7.602, 4.289, 5.202], [2.514, 9.981, 5.871], [3.943, 3.288, 6.124], [4.545, 0.951, 10.36], [9.007, 8.393, 5.98], [5.517, 2.097, 10.883], [3.984, 0.674, 7.729], [2.973, 6.073, 6.292], [8.116, 2.613, 7.105], [3.692, 1.853, 5.37], [0.396, 2.853, 10.95], [1.919, 4.148, 9.413], [9.042, 3.619, 7.953], [3.614, 4.779, 5.47], [7.008, 1.477, 5.169], [4.415, 5.747, 11.006], [8.846, 6.849, 5.428], [2.17, 5.338, 12.188], [9.492, 5.409, 12.276], [8.65, 8.45, 7.579], [5.913, 5.393, 8.686], [3.473, 0.516, 9.254], [9.371, 0.858, 10.852], [9.334, 2.493, 10.765], [8.118, 4.646, 12.3], [5.656, 4.983, 10.239], [7.683, 8.9, 14.834], [5.29, 3.428, 10.008], [7.038, 2.917, 5.939], [7.756, 9.514, 9.867], [1.665, 5.462, 7.044], [6.969, 1.438, 10.563], [0.575, 6.305, 23.624], [2.276, 3.607, 14.51], [10.483, 9.752, 17.598], [8.215, 8.046, 21.615], [5.495, 1.05, 21.81], [8.817, 4.936, 17.852], [8.259, 2.794, 23.57], [6.706, 6.979, 19.324], [0.57, 2.805, 23.629], [2.22, 10.368, 19.783], [6.965, 10.477, 16.354], [1.756, 4.916, 16.048], [3.628, 4.434, 19.359], [0.568, 9.807, 23.63], [6.967, 4.545, 23.197], [5.337, 1.079, 19.231], [8.139, 0.811, 14.742], [4.639, 6.291, 13.942], [3.212, 0.61, 15.934], [9.367, 6.351, 19.965], [8.215, 4.543, 21.612], [8.259, 9.791, 23.576], [5.494, 4.55, 21.807], [1.717, 8.056, 23.201], [0.244, 1.053, 21.813], [8.623, 1.071, 19.498], [2.965, 8.062, 21.614], [4.985, 3.594, 14.99], [7.002, 2.312, 19.46], [8.215, 1.042, 21.617], [5.494, 8.054, 21.809], [9.319, 2.936, 19.941], [5.407, 4.659, 16.635], [0.242, 8.055, 21.814], [4.379, 2.801, 22.096], [6.966, 8.046, 23.2], [1.618, 9.045, 18.541], [7.027, 5.888, 16.003], [1.715, 1.055, 23.204], [8.264, 6.29, 23.57], [9.63, 2.8, 22.098], [4.447, 2.745, 20.051], [5.818, 2.799, 23.624], [3.01, 9.807, 23.574], [1.745, 3.644, 19.385], [0.535, 10.542, 15.982], [7.696, 4.255, 19.509], [7.997, 8.351, 19.542], [1.615, 1.521, 15.08], [2.737, 0.24, 13.555], [5.716, 1.111, 17.372], [8.456, 4.611, 15.712], [2.966, 4.553, 21.611], [3.016, 6.305, 23.565], [3.013, 2.808, 23.573], [9.632, 6.299, 22.098], [0.459, 0.993, 18.828], [6.189, 8.842, 17.097], [4.052, 6.256, 19.954], [9.628, 9.802, 22.102], [6.964, 1.045, 23.201], [9.586, 9.761, 20.0], [5.822, 6.299, 23.621], [4.382, 6.302, 22.092], [6.931, 10.109, 19.611], [0.244, 4.55, 21.813], [3.406, 4.352, 17.318], [4.706, 6.573, 16.84], [1.72, 4.553, 23.199], [4.378, 9.803, 22.1], [5.817, 9.798, 23.628], [2.965, 1.059, 21.618], [7.322, 3.166, 16.225], [0.957, 5.947, 17.636], [0.58, 4.051, 13.02], [6.567, 2.325, 14.245], [4.855, 7.763, 18.6], [0.884, 10.482, 12.211], [9.936, 6.272, 18.312], [2.976, 1.232, 18.596], [2.818, 2.882, 11.699], [10.402, 4.699, 15.15], [9.906, 9.594, 13.376], [5.98, 7.578, 15.298], [1.563, 2.33, 18.317], [5.46, 0.27, 14.672], [0.494, 1.829, 13.474], [5.865, 4.439, 18.591], [1.149, 2.806, 16.709], [8.615, 10.713, 17.602], [3.947, 4.14, 13.149], [3.91, 8.66, 14.747], [9.351, 7.925, 17.871]]}, "notes_on_the_results": {"known_limit": "Where our DFT code holds a lanthanide's 4f shell in the core, it uses pslibrary's PAW files with an added f projector. That projector was set by agreement with VASP, so a repeat in VASP isn't wholly independent. "}, "run_times": ["melt and quench of 2 cells with the learned potential PET-MAD, 64 runs (165 atoms): 2,125 to 6,753 s each on 4 vCPUs (AMD EPYC, Intel Xeon).", "r²SCAN relaxation in our DFT code, 128 runs (165 atoms): 125 to 867 s each on 16 vCPUs (AMD EPYC, Intel Xeon).", "HSE06 single point in our DFT code, 4 runs (165 atoms): 452 to 1,089 s each on 16 vCPUs (AMD EPYC, Intel Xeon)."]}